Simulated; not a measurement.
{"formula": "KCuMgCl5", "space_group": "C2/c", "property": "electric field gradients and quadrupole couplings", "method": {"name": "r²SCAN+U+rVV10 (U = 3 eV on Cu)", "program": "dft", "known_error": "In our tests on 74 crystals, none a known magnet or with a U, 83 quadrupole couplings lay typically 10% from the measured ones, but small ones can be far off, and in four salts with nearly degenerate d orbitals Fe's Mössbauer splittings were mostly 1.6 to 3 times too large."}, "notes": ["The gradients are for atoms at rest. Vzz is the tensor's principal value of largest size. A coupling is the size of eQVzz/h, for the isotope's tabulated quadrupole moment Q (Stone, IAEA, INDC(NDS)-0833, 2021). A site's number counts its element's sites in the structure's order.", "The gradients are those of the magnetic state, whose order, uneven filling of the orbitals or slight distortion can give a site a gradient or an asymmetry that the structure's symmetry forbids. Where it makes a site's atoms differ, the largest is given. An NQR line leaves out the hyperfine field of that order, which would split it.", "The remaining notes are on the crystal's structure and ground state.", "In our tests on five chlorides and bromides, the gap in r²SCAN with a U was up to 1.5 eV too narrow.", "r²SCAN+U+rVV10 can choose the wrong magnetic order, or give one to a crystal that really has none."], "caution": "The crystal's structure or ground state is in some doubt; see the notes after the results.", "structure": {"cell": {"a": 7.9, "b": 11.648, "c": 9.086, "beta": 111.08}, "sites": [["K", "4e", 0, 0.3335, 0.25], ["Cu", "4e", 0, 0.6758, 0.25], ["Mg", "4a", 0, 0, 0], ["Cl", "4e", 0, 0.0698, 0.25], ["Cl", "8f", 0.0846, 0.2044, 0.5942], ["Cl", "8f", 0.1668, 0.4456, 0.9401]], "relaxed_in": "r²SCAN+U+rVV10 (U = 3 eV on Cu)", "starting_structure": "a calculated one from the Alexandria database"}, "values": {"sites": {"K": {"Vzz_1e21_V_per_m2": 1.71, "asymmetry": 0.24, "isotope": "39K", "quadrupole_coupling_size_MHz": 2.49, "highest_NQR_line_MHz": 1.26}, "Cu": {"Vzz_1e21_V_per_m2": -18.2, "asymmetry": 0.02, "Vzz_axis": "at 62° to its shortest bond (to Cl)", "isotope": "63Cu", "quadrupole_coupling_size_MHz": 97.1, "highest_NQR_line_MHz": 48.5}, "Mg": {"Vzz_1e21_V_per_m2": -1.23, "asymmetry": 0.33, "isotope": "25Mg", "quadrupole_coupling_size_MHz": 5.9, "highest_NQR_line_MHz": 1.74}, "Cl1": {"Vzz_1e21_V_per_m2": 7.72, "asymmetry": 0.3, "isotope": "35Cl", "quadrupole_coupling_size_MHz": 15.3, "highest_NQR_line_MHz": 7.74}, "Cl2": {"Vzz_1e21_V_per_m2": 11.5, "asymmetry": 0.36, "isotope": "35Cl", "quadrupole_coupling_size_MHz": 22.7, "highest_NQR_line_MHz": 11.6}, "Cl3": {"Vzz_1e21_V_per_m2": 13.5, "asymmetry": 0.24, "isotope": "35Cl", "quadrupole_coupling_size_MHz": 26.6, "highest_NQR_line_MHz": 13.4}}}, "ground_state": {"method": "r²SCAN+U+rVV10", "program": "dft", "energy_above_hull_meV_per_atom": 67, "magnetic_order": "antiferromagnetic"}, "notes_on_the_results": {"notes": ["By Löwdin's projections, Cu's d orbitals hold 9.38 electrons, and dxy + dx²−y² − (dxz + dyz)/2 − dz² is −0.58, with z along the axis of Vzz. These counts move charge from anions to cations, so they compare only between sites with like neighbours, and to about 0.03 electron. A positive imbalance makes Vzz more positive, but uneven p orbitals, which aren't counted, often outweigh it.", "The remaining notes are on the crystal's structure and ground state.", "The electrons with a U may settle in several states, and this is the lowest that a search found in this cell."]}, "run_times": {"this_property": ["r²SCAN+U+rVV10 single point with electric field gradients (32 atoms, 60 k-points, spin-polarised): 1.7 min on 16 vCPUs (Intel Xeon).", "r²SCAN+U+rVV10 single point (32 atoms, 60 k-points, spin-polarised): 3.0 min on 16 vCPUs (Intel Xeon).", "Together these used 74 vCPU-minutes."]}}